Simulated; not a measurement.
{"formula": "Fe3Rh2", "space_group": "C2/m", "property": "magnetocrystalline anisotropy and orbital moments", "method": {"name": "r²SCAN with spin–orbit coupling, in the projected form, by second variation, summed by tetrahedra, without the spins' canting", "program": "dft", "known_error": "On 20 ferromagnetic metals in our tests, given their measured structures and orders, it had the measured easy direction for 16 and the anisotropy constant within a factor of two for 10, but another order can reverse its sign. r²SCAN has no unique form for spins that can tilt. On 60 random magnets with small cells, in the DFT code but with smearing, older PAW data and coarser k-meshes, the spin–orbit part in its multicollinear form, which we trust less, differed from the projected form's by a median of 21%, and had the other sign for 6."}, "notes": ["The anisotropy field is 2K/M, the magnetic hardness is √(K/μ₀M²), and the bound on the energy product is for a coercivity as large as that field.", "The anisotropy is for 0 K, and includes the dipolar energy. We haven't tested the orbital moments against measurements.", "An element's sites are numbered as they come in the structure.", "The remaining notes are on the crystal's structure and ground state.", "r²SCAN puts the magnetic metals Cr, Fe and Co too low in energy beside many of their compounds, so one that has been made can seem unstable, most of all where that element is among its competing phases.", "r²SCAN can give a metal moments that are too large, or that the real one lacks, and can choose the wrong order."], "caution": "Some of these results are doubtful; see the notes after them.", "values": {"anisotropy_constant_MJ_per_m3": 0.17, "anisotropy_energy_meV_per_magnetic_atom": 0.023, "easy_axis": "b", "hard_axis": "[1 0 0.58]", "direction_is_clear_of_the_k_point_error": true, "anisotropy_field_T": 0.22, "magnetic_hardness_parameter": 0.23, "bound_on_the_energy_product_kJ_per_m3": 303, "spin_magnetisation_T": 1.97, "orbital_moments_μB": {"spins along b": {"Fe1": 0.059, "Fe2": 0.06, "Rh": 0.072}, "spins along [0.28 0 1]": {"Fe1": 0.061, "Fe2": 0.057, "Rh": 0.065}}}, "measured": ["Measured on Fe0.6Rh0.4 (alloy): saturation moment per atom 2.26 μB (0 K)."], "structure": {"cell": {"a": 9.413, "b": 2.923, "c": 6.589, "beta": 134.03}, "sites": [["Fe", "2a", 0, 0, 0], ["Fe", "4i", 0.2069, 0, 0.8072], ["Rh", "4i", 0.4122, 0, 0.6109]], "relaxed_in": "r²SCAN", "starting_structure": "a calculated one from the Alexandria database"}, "ground_state": {"method": "r²SCAN", "program": "dft", "energy_above_hull_meV_per_atom": 78, "magnetic_order": "ferromagnetic"}, "notes_on_the_results": {"notes": ["Spin–orbit coupling is added to the collinear state by second variation. In r²SCAN the spin moments within atomic spheres are Fe1 3.15, Fe2 3.14, Rh 1.02 μB. The magnetic atoms are taken to be those of Fe1 and Fe2.", "The easiest direction is b. Spins along [0.28 0 1] cost 0.0231 meV per magnetic atom more, and along [1 0 0.58], the hardest, 0.0647. The barrier between the first two is K = 0.170 MJ/m³, to within about 0.055 from the k-points and how they are summed.", "In meV per magnetic atom, the energy along [0.28 0 1] less that along b is made of +0.0065 from spin–orbit coupling in second variation with smearing, −0.0054 from removing the smearing and +0.0220 from the dipolar fields between the atoms (without a sample's shape). Half the change in each element's spin–orbit energy is Fe +0.0905, Rh −0.0838. That splits what two elements cause together equally between them, and would add up to the first part if second order were exact. The shares leave out what removing the smearing adds, so they are at best a rough guide to which element causes the anisotropy.", "Orbital moments are means over a site's atoms, projected on orthogonalised (Löwdin) atomic orbitals, in second variation, and positive where parallel to the atom's spin.", "The elements' parts nearly cancel, so second variation may be far off a self-consistent result.", "The dipolar part is summed over the spin density of the run without spin–orbit coupling. It leaves out each atom's field on itself, taking an atom to be all the points that lie nearest to it. With touching spheres as the atoms, it would be +0.0212 meV per magnetic atom, in place of +0.0220.", "In its projected form, r²SCAN sees the spin density only along the direction that is being tested, so a tilt of the spins away from that direction has no exchange field. Symmetry lets the spins cant when they lie along some of these directions. The projected form leaves out the energy of that canting, which can exceed the whole anisotropy, and reverse its sign.", "The finest k-mesh has 5,184 points. The directions' energies are summed on it by tetrahedra, which have no smearing but converge more slowly with the k-mesh. The density, the spin and orbital moments and the elements' shares have a Gaussian smearing of 0.1 eV. The PAW data and the cutoff, of 561 eV, are the defaults of the DFT code.", "The remaining notes are on the crystal's structure and ground state.", "Another structure of this formula, one from Alexandria in space group I4/mmm, lies 66 meV per atom below the crystal.", "The ground state leaves out spin–orbit coupling, which is strong on Rh, and can change or remove the moments, and with them the order and any gap."]}, "run_times": {"this_property": ["r²SCAN single point (5 atoms, 648 k-points, spin-polarised): 34 s on 4 vCPUs (Intel Xeon).", "NumPy and SciPy, dipolar sum over the spin density: 3 s on 4 vCPUs (Intel Xeon).", "r²SCAN single point with force-theorem magnetic anisotropy, continued from the converged state (5 atoms, 648 k-points, 5,184-point k-mesh for the non-self-consistent bands, spin-polarised): 6.0 min on 4 vCPUs (Intel Xeon).", "Together these used 27 vCPU-minutes."]}}